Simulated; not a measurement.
{"formula": "Dy2ZrS5", "space_group": "Pnma", "property": "surface energy and band edges", "of": {"face": "(0 0 1)", "termination": "S, with 3 S at 0.21 Å beneath it as cut"}, "method": {"name": "r²SCAN on a slab, with HSE06 for the band edges that are marked so", "program": "our DFT code", "known_error": "In our tests on ten faces, ionisation energies were on average 0.4 eV off in HSE06 and 0.8 in r²SCAN, and up to 1.1 and 1.7 too low (MgO), and seven faces' affinities 0.3 and 0.4 eV off on average, and up to 0.9 and 1.2; the surface energy is untested."}, "notes": ["The cut breaks 13.4 Dy–S (2.80 to 2.98 Å) and 2.2 Zr–S (2.70 Å) bonds per nm², for the two new faces together.", "The band edges leave out the 4f levels of Dy, which may really lie in the gap and set the ionisation energy or the affinity.", "The slab is bare and stoichiometric. A learned potential (PET-OMat) chose its cut and starting positions, from which r²SCAN relaxed it, with its middle held. A reconstruction may have been missed.", "The remaining notes are on the crystal's structure and ground state.", "Dy is calculated as trivalent, with its 4f electrons held in the core, so their moment and levels are left out. Its PAW file is pslibrary's, regenerated with an added f projector that was set by agreement with VASP.", "The gap in r²SCAN is typically 20 to 30% too narrow, by our tests."], "values": {"surface_energy_J_per_m2": 0.57, "ionisation_energy_eV": 6.27, "electron_affinity_eV": 4.74, "ionisation_energy_hse06_eV": 6.62, "electron_affinity_hse06_eV": 4.61, "gap_at_face_eV": 1.53, "tensile_surface_stress_averaged_over_directions_N_per_m": 2.3, "outer_atoms_move_out_from_slab_middle_A": {"S": 0.05}}, "structure": {"cell": {"a": 11.579, "b": 7.734, "c": 7.252}, "sites": [["Dy", "8d", 0.1791, 0.0026, 0.0203], ["Zr", "4c", 0.494, 0.25, 0.0777], ["S", "4c", 0.2083, 0.25, 0.3081], ["S", "4c", 0.3182, 0.25, 0.8303], ["S", "4c", 0.4971, 0.25, 0.4496], ["S", "8d", 0.0952, 0.0368, 0.66]], "relaxed_in": "r²SCAN", "starting_structure": "a calculated one from the Materials Project", "slab": {"atoms": 96, "thickness_A": 21.8, "surface_cell": {"a": 7.73, "b": 11.58, "gamma": 90.0}}}, "ground_state": {"method": "r²SCAN", "program": "our DFT code", "energy_above_hull_meV_per_atom": 0, "magnetic_order_without_4f_moments": "none"}, "run_times": {"this_property": ["The learned potential PET-OMat, first guess at the structure, which DFT may not use (32 atoms): 12 s on 4 vCPUs (AMD EPYC).", "The learned potential PET-OMat, screening and relaxations of candidate slabs, 4 runs: from 1.9 min (at most 128 atoms, 1 face) to 11 min (at most 128 atoms, 13 faces) on 16 vCPUs (AMD EPYC), summing to 19 min.", "Our DFT code, r²SCAN relaxation in a fixed cell, 6 runs (cell with vacuum): from 18 s (32 atoms, 9 k-points, 5 steps) to 3.0 min (96 atoms, 6 k-points, 5 steps) on 16 vCPUs, summing to 7.2 min.", "Our DFT code, r²SCAN single point, 7 runs (cell with vacuum): from 11 s (64 atoms, 9 k-points) to 40 s (96 atoms, 6 k-points) on 16 vCPUs (AMD EPYC), summing to 2.6 min.", "Our DFT code, r²SCAN single point, 5 runs (32 atoms): from 25 s (4 k-points, cell with vacuum) to 61 s (24 k-points) on 4 vCPUs (Intel Xeon), summing to 4.1 min.", "Our DFT code, r²SCAN single point with band energies, 3 runs (cell with vacuum): from 28 s (64 atoms, 9 k-points, bands at 16 k-points) to 2.0 min (96 atoms, 6 k-points, bands at 14 k-points) on 16 vCPUs (AMD EPYC), summing to 3.6 min.", "Our DFT code, r²SCAN single point with band energies, 2 runs (32 atoms, 18 k-points, bands at 1 k-point): 45 to 46 s each on 4 vCPUs (Intel Xeon).", "Our DFT code, HSE06 single point with band energies (32 atoms, 18 k-points, bands at 2 k-points): 5.4 min on 32 vCPUs (Intel Xeon).", "Our DFT code, HSE06 single point, 3 runs (cell with vacuum): from 3.4 min (32 atoms, 4 k-points) to 28 min (64 atoms, 4 k-points) on 16 vCPUs (AMD EPYC), summing to 47 min.", "Together these used 24 vCPU-hours.", "These runs were for 3 cuts of its faces together."]}}